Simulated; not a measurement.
{"formula": "Ga2Se2S", "space_group": "Cc", "property": "electronic permittivity and Born charges", "method": {"name": "HSE06 perturbation theory, with the ions held, on the structure from r²SCAN", "program": "dft", "known_error": "In our tests of HSE06 on 19 crystals without moments, the electronic permittivity was typically 2% from the measured one, and at worst 35% too low."}, "notes": ["The indices and the reflectance, at normal incidence, hold well below the gap and above the vibrations, and the polarisability is by Clausius and Mossotti's relation. A single permittivity is a mean over directions, and the single index and the reflectance follow from the mean electronic permittivity. The principal indices are listed lowest first, and the birefringence is their spread.", "Tensors have x along a and y in the plane of a and b, and a Born tensor is that of the atom at its site's listed position, with a row for each direction of the field. An element's sites are numbered in the structure's order.", "The structure's stability wasn't tested in HSE06.", "The remaining notes are on the crystal's structure and ground state.", "The gap in r²SCAN is typically 20 to 30% too narrow, by our tests."], "caution": "Some of these results are doubtful; see the notes after them.", "structure": {"cell": {"a": 11.568, "b": 6.802, "c": 7.22, "beta": 120.88}, "sites": [["Ga", "4a", 0, 0.061, 0], ["Ga", "4a", 0.1659, 0.4024, 0.4962], ["Se", "4a", 0.0278, 0.4108, 0.1043], ["Se", "4a", 0.209, 0.0944, 0.6601], ["S", "4a", 0.3668, 0.4253, 0.1241]], "relaxed_in": "r²SCAN", "starting_structure": "a calculated one from the Open Quantum Materials Database"}, "values": {"electronic_permittivity": 5.97, "refractive_index": 2.44, "principal_refractive_indices": [2.403, 2.457, 2.471], "birefringence": 0.068, "reflectance_below_the_gap": 0.176, "electronic_polarisability_Å3_per_formula_unit": 18.1, "electronic_permittivity_tensor": [[5.79, 0, -0.08], [0, 6.03, 0], [-0.08, 0, 6.09]], "born_charges_e": [{"site": "Ga1", "mean": 2.69, "tensor": [[2.57, 0.38, 0.05], [-0.64, 2.76, 0.31], [-0.34, 0.31, 2.73]]}, {"site": "Ga2", "mean": 2.64, "tensor": [[2.58, 0.49, -0.33], [-0.59, 2.63, 0.07], [0, 0.48, 2.71]]}, {"site": "Se1", "mean": -1.76, "tensor": [[-1.2, -0.57, 0.51], [-0.51, -2.08, -0.11], [0.37, -0.16, -1.99]]}, {"site": "Se2", "mean": -1.49, "tensor": [[-1.38, -0.54, -0.12], [-0.47, -2.05, 0.08], [-0.06, 0.01, -1.04]]}, {"site": "S", "mean": -2.08, "tensor": [[-2.57, 0.13, -0.11], [0.05, -1.26, 0.45], [0.03, 0.49, -2.4]]}]}, "ground_state": {"method": "r²SCAN", "program": "dft", "energy_above_hull_meV_per_atom": 8, "magnetic_order": "none"}, "notes_on_the_results": {"notes": ["Those differ slightly, which adds to the error of any difference between the runs, and can by itself fail a check.", "The field's k-mesh was a little too coarse. So HSE06's response is corrected by two thirds of the change that r²SCAN shows from that mesh to a converged one, since HSE06's electronic permittivity changed by about that share in our tests. Uncorrected, the mean electronic permittivity is 5.81."]}, "run_times": {"this_property": ["HSE06 single point (10 atoms, 24 k-points): 14 s on 16 vCPUs (AMD EPYC).", "HSE06 DFPT permittivity and Born charges with their ground state (10 atoms, 24 k-points): 7.9 min on 16 vCPUs (AMD EPYC).", "r²SCAN DFPT permittivity and Born charges with their ground state (10 atoms, 24 k-points): 35 s on 16 vCPUs (AMD EPYC).", "r²SCAN DFPT permittivity and Born charges with their ground state (10 atoms, 4×4×4 k-mesh, further k-points of its own for the field's response): 1.8 min on 16 vCPUs (Intel Xeon).", "Together these used 2.8 vCPU-hours."]}}